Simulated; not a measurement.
{"formula": "Fe8As", "space_group": "I4/mmm", "property": "electric field gradients and quadrupole couplings", "method": {"name": "r²SCAN", "program": "dft", "known_error": "In our tests on 74 crystals, none a known magnet or with a U, 83 quadrupole couplings lay typically 10% from the measured ones, but small ones can be far off, and in four salts with nearly degenerate d orbitals Fe's Mössbauer splittings were mostly 1.6 to 3 times too large."}, "notes": ["The gradients are for atoms at rest. Vzz is the tensor's principal value of largest size. A coupling is the size of eQVzz/h, for the isotope's tabulated quadrupole moment Q (Stone, IAEA, INDC(NDS)-0833, 2021). A site's number counts its element's sites in the structure's order.", "The gradients are those of the magnetic state, whose order, uneven filling of the orbitals or slight distortion can give a site a gradient or an asymmetry that the structure's symmetry forbids. Where it makes a site's atoms differ, the largest is given. An NQR line leaves out the hyperfine field of that order, which would split it.", "The remaining notes are on the crystal's structure and ground state.", "r²SCAN puts the magnetic metals Cr, Fe and Co too low in energy beside many of their compounds, so one that has been made can seem unstable, most of all where that element is among its competing phases.", "r²SCAN can give a metal moments that are too large, or that the real one lacks, and can choose the wrong order."], "caution": "Some of these results are doubtful; see the notes after them.", "structure": {"cell": {"a": 7.41, "c": 3.99}, "sites": [["Fe", "8h", 0.3345, 0.3345, 0], ["Fe", "8i", 0.332, 0, 0], ["As", "2a", 0, 0, 0]], "relaxed_in": "r²SCAN", "starting_structure": "a calculated one from the Alexandria database"}, "values": {"sites": {"Fe1": {"Vzz_1e21_V_per_m2": -2.72, "asymmetry": 0.36}, "Fe2": {"Vzz_1e21_V_per_m2": 2.56, "asymmetry": 0.49}, "As": {"Vzz_1e21_V_per_m2": 3.0, "asymmetry": 0.0, "Vzz_axis": "along c", "isotope": "75As", "quadrupole_coupling_size_MHz": 22.5, "highest_NQR_line_MHz": 11.3}}}, "ground_state": {"method": "r²SCAN", "program": "dft", "energy_above_hull_meV_per_atom": 84, "magnetic_order": "ferromagnetic"}, "notes_on_the_results": {"notes": ["By Löwdin's projections, As's p orbital along the axis of Vzz holds 1.36 electrons, and the two across it 1.34 each on average. These counts move charge from anions to cations, so they compare only between sites with like neighbours, and to about 0.03 electron. In our tests an imbalance of under 0.2 electron followed the gradient poorly.", "At Fe1 and Fe2, a coarser mesh of k-points may change the gradient by up to a quarter, or by 0.04 × 10²¹ V/m² where it is small."]}, "run_times": {"this_property": ["r²SCAN single point with electric field gradients, 2 runs (9 atoms, spin-polarised): 47 s (2,048 k-points) and 85 s (3,993 k-points) on 16 vCPUs (AMD EPYC).", "r²SCAN single point (9 atoms, 1,029 k-points, spin-polarised): 32 s on 16 vCPUs (AMD EPYC).", "Together these used 44 vCPU-minutes."]}}